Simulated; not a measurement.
{"property": "capture of carriers at a defect's level", "host": "wurtzite AlN", "formula": "AlN", "space_group": "P6_3mc", "defect": "an interstitial C", "symbol": "C_i", "level": "(+2/+1)", "series": ["Capture at the levels of C_i in wurtzite AlN", "Capture at the (+2/+1) level of C_i in wurtzite AlN, alone and with a neighbouring defect", "Capture at the (+2/+1) level of interstitials in wurtzite AlN", "Capture at the (+2/+1) level of interstitial C, in several hosts"], "method": "Every value is calculated by DFT, and not measured, in our plane-wave PAW DFT code. Each is under its method's name: the screened hybrid HSE06; DD-r²SCAN, which is r²SCAN with a share of 1/ε∞ = 0.236 of unscreened exact exchange; the middle-range hybrid HISS; or plain r²SCAN, whose gap is too narrow. The cell has 160 sites, on r²SCAN's lattice, with one mean-value k-point and smooth cutoffs centred on 480 eV (HSE06 and HISS) and 510 eV (DD-r²SCAN and r²SCAN). Each charge's start came from a search of many sites, shapes and spins in r²SCAN and HSE06. HSE06 relaxed those starts. To find two states that a downhill path joins, one charge's structure is then given the other charge and relaxed. Each method relaxed both states at those spins, and followed each along the line through the minima, with closed shells kept unpolarised. Lower electronic states were searched for at both minima's structures, and not at the other points. The points take a looser SCF tolerance than the default, which moved a test's energy by under 0.2 meV. Where the carrier leaves its orbital on the defect, the difference of the two curves is extended as a straight line. Levels have Kumagai and Oba's correction (Phys. Rev. B 89, 195205), and count from that method's own band edges. The ions beyond the cell are added, as a second vibration that a point charge displaces, to the relaxation energies, Huang–Rhys factors, light, barriers and cross-sections. Cross-sections follow Alkauskas, Yan and Van de Walle (Phys. Rev. B 90, 075202), on each method's anharmonic curves. All take HSE06's electron–phonon coupling with the bands within 26 meV of the edge, uncorrected for the cell's charge, and a point charge's Sommerfeld factor at HSE06's harmonic mean mass. That analysis is by our own code. There is no spin–orbit coupling, dispersion term, vibrational entropy or narrowing of the gap by vibrations.", "lab_check": {"result": "This kind missed most of the marks that were set before it was compared with measurements. Only its levels passed. The figures are HSE06's, mostly for Si, Ge and GaN, and no gate oxide or silicon nitride was checked.", "levels": "Passed in HSE06 and DD-r²SCAN, and missed in the other two. 55 of 57 were found, and missed by 0.13 eV on average (10% of the gap), and by up to 0.67. DD-r²SCAN's missed by 0.13, HISS's by 0.18 and r²SCAN's by 0.28. Differences within a host missed by 0.14 eV, which is 90% of their mean size, though those over 0.2 eV had the right sign in 93% of pairs. The only three in oxides (Ga₂O₃ and ZnO) were all about 0.4 eV too shallow (34 to 71% of their depth). HSE06's gaps of GaN and AlN are 8% too narrow, and the other hybrids' 5 to 16% too wide. Oxides' gaps may be further off.", "relaxation_energies": "Missed. 20 were too large by 0.17 eV on average (53% of the measured mean), as an offset and not a factor, and the other hybrids' were larger still. In GaN about 0.07 eV of that comes from how the measured ones are defined. Changes within a host were good to 28%, and those over 0.1 eV had the right sign in 96% of pairs. Ten phonon energies were 37% too low, largely as they leave out the ions beyond the cell.", "light": "Missed. All 16 energies were too low, by 0.45 eV on average (17%; DD-r²SCAN's missed by 12% and HISS's by 11%) and by up to 1.3 in ZnO, though changes over 0.2 eV within a host all had the right sign. Ten widths in GaN were within 11% on average, but their order was unreliable.", "cross_sections": "Missed badly. 30 of 44 got a value. The 16 that release under three times their relaxation energy were off by a median factor of 10, and by up to 10⁵. The other 14 were off by a median factor of about 6,000, and by up to 10¹⁰ or more, nearly all too low, as were all 7 at attractive centres.", "barriers": "Missed. The cross-sections' own had a value for only 11, which missed by 0.02 eV on average, or as much as their size. Of the 16 classical barriers on the curves, 8 were under 0.1 eV, and the rest were 0.12 to 2.3 eV. So a high barrier or a small cross-section here doesn't show that the real capture is slow."}, "known_error": "A random sample, of 69 levels of 25 defects, was repeated in HSE06 in a cell about twice as large, at one k-point. In gaps over 2 eV the levels moved by 0.3% of the gap on average, the relaxation energies by 1.5% of their mean and the barriers by 5% of theirs. In narrower gaps those were 1.3%, 7% and 27%, the last mostly in a few cases. Cross-sections typically moved under twofold, but at worst by over 10⁵ (in Ge). By the later, fuller set of those repeats, about one in nine distances between the minima, and one in seven Huang–Rhys factors, moved by 10% or more. Searching 26 crossings in all coordinates changed their barriers by about 20% of their mean, and lowered 5 by over 0.1 eV. In a small cell, VASP's HSE06 repeated 172 sums of the two relaxation energies to 0.3% of their mean in the wider gaps, and to 0.5% in the narrower. In one more it ended in another electronic state, and was 55% higher. A barrier that rests on an extended curve is rough. Searching 47 defects again, with three times the random moves, found a state that was over 0.1 eV lower at 5 of their 154 stable charges (3%), all in oxides.", "definitions": "Q is the mass-weighted distance along the straight line from the higher charge's minimum (x = 0) to the lower's (x = 1). A charge's relaxation energy is its energy at the other's structure above its own minimum. Its phonon energy is from the cell's curvature along Q about that minimum, and its Huang–Rhys factor counts the phonons in its relaxation. A barrier on the curves is the least classical energy at which the two states meet, with the carrier at its band's edge. Tunnelling or a crossing off the line can make a real activation energy far lower, and a repulsive centre's field adds to it. Marcus's is (released − λ)²/4λ, for the mean relaxation energy λ, where the two are within twofold. A capture is inverted if it releases more than the final charge's relaxation energy. Light's energies are vertical ones, between the level and that band's edge. They're given where they lie in the gap and both charges keep the carrier on the defect, and don't show that it glows. A width is at half height, for a Gaussian. It takes one vibration along the line for all those in the cell, and so is narrower than they would give wherever soft and stiff ones both take part. A cross-section is for direct capture by many phonons alone, into one final structure, and is the coefficient over √(3kT/m), with the density-of-states mass. It leaves out capture through excited or hydrogen-like states, other vibrations, Auger capture and light, so a real one can be far larger. The carrier is taken to be in its band, though many oxides trap holes by themselves. A host's atom between the sites, with an empty site beside it, has sometimes just swung aside by about 1 Å, with its bonds whole. A small v is a vacancy.", "notes_with_values_in_HSE06_unless_they_name_another_method": ["Some of these results are doubtful; see the notes after them."], "band_gap_eV": {"HSE06": 5.59, "DD-r²SCAN": 6.65, "HISS": 6.62, "r²SCAN": 4.91}, "level_above_valence_band_eV": {"HSE06": 2.11, "DD-r²SCAN": 2.52, "HISS": 2.53, "r²SCAN": 1.48}, "distance_between_the_minima_u½Å": {"HSE06": 3.56, "DD-r²SCAN": 3.63, "HISS": 3.62, "r²SCAN": 3.55}, "longest_move_of_an_atom_Å": {"HSE06": 0.58, "DD-r²SCAN": 0.58, "HISS": 0.58, "r²SCAN": 0.57}, "part_of_each_relaxation_energy_from_ions_beyond_the_cell_eV": 0.2, "states": [{"charge": 2, "net_spin_μB": 0, "structure_in_HSE06": "One C lies 0.48 Å from a 4-fold site of N, with 1 N at 1.16 Å and 1 Al at 1.92 Å. Of the host's other atoms, these have drawn apart: Al–N from 1.89 to 3.08 Å.", "relaxation_energy_eV": {"HSE06": 1.37, "DD-r²SCAN": 1.46, "HISS": 1.6, "r²SCAN": 1.16}, "phonon_energy_meV": {"HSE06": 88, "DD-r²SCAN": 90, "HISS": 92, "r²SCAN": 86}, "Huang_Rhys_factor": {"HSE06": 15.0, "DD-r²SCAN": 16.0, "HISS": 17.0, "r²SCAN": 13.0}}, {"charge": 1, "net_spin_μB": 1, "structure_in_HSE06": "One C lies 0.56 Å from a 4-fold site of N, with 1 N at 1.23 Å and 2 Al at 1.96 Å. Of the host's other atoms, these have drawn apart: Al–N from 1.89 to 2.70 Å and Al–N from 1.89 to 2.67 Å.", "relaxation_energy_eV": {"HSE06": 1.49, "DD-r²SCAN": 1.55, "HISS": 1.6, "r²SCAN": 1.43}, "phonon_energy_meV": {"HSE06": 94, "DD-r²SCAN": 96, "HISS": 98, "r²SCAN": 92}, "Huang_Rhys_factor": {"HSE06": 16.0, "DD-r²SCAN": 16.0, "HISS": 16.0, "r²SCAN": 15.0}}], "electron_capture": {"reaction": "C_i(+2) + e⁻ → C_i(+1)", "centre": "attractive", "energy_released_eV": {"HSE06": 3.49, "DD-r²SCAN": 4.12, "HISS": 4.09, "r²SCAN": 3.43}, "barrier_on_the_curves_eV": {"HSE06": "not found, as the level stops moving", "DD-r²SCAN": "not found, as the level stops moving", "HISS": "not found, as the level stops moving", "r²SCAN": "not found, as the level stops moving"}, "Marcus's_barrier_eV": {"HSE06": 0.73, "DD-r²SCAN": 1.14, "HISS": 0.97, "r²SCAN": 0.87}, "emitted_light_eV": {"HSE06": 1.99, "DD-r²SCAN": 2.57, "HISS": 2.49, "r²SCAN": 1.99}, "absorbed_light_that_frees_the_carrier_eV": {"HSE06": 4.86, "DD-r²SCAN": 5.59, "HISS": 5.69, "r²SCAN": 4.59}, "no_cross_section": "The curves give none."}, "hole_capture": {"reaction": "C_i(+1) + h⁺ → C_i(+2)", "centre": "repulsive", "energy_released_eV": {"HSE06": 2.11, "DD-r²SCAN": 2.52, "HISS": 2.53, "r²SCAN": 1.48}, "barrier_rests_on_an_extended_curve_in": "HSE06, DD-r²SCAN, HISS and r²SCAN", "barrier_on_the_curves_eV": {"HSE06": "0.4 to over 2.5, by where the extension begins", "DD-r²SCAN": "0.8 to over 2.5, by where the extension begins", "HISS": "0.7 to over 2.5, by where the extension begins", "r²SCAN": "0.1 to 1.3, by where the extension begins"}, "Marcus's_barrier_eV": {"HSE06": 0.08, "DD-r²SCAN": 0.17, "HISS": 0.13, "r²SCAN": 0.01}, "emitted_light_eV": {"HSE06": 0.73, "DD-r²SCAN": 1.06, "HISS": 0.93, "r²SCAN": 0.32}, "absorbed_light_that_frees_the_carrier_eV": {"HSE06": 3.6, "DD-r²SCAN": 4.07, "HISS": 4.13, "r²SCAN": 2.91}, "no_cross_section": "The curves give none."}, "agreement_between_methods": {"the_level_lies": {"in the gap's lower half": "HSE06, DD-r²SCAN, HISS and r²SCAN"}, "the_electron's_capture_is": {"inverted": "HSE06, DD-r²SCAN, HISS and r²SCAN"}, "the_hole's_capture_is": {"inverted": "HSE06, DD-r²SCAN, HISS and r²SCAN"}, "range_of_λ_among_the_hybrids_as_percent_of_its_mean": 11}, "atoms_in_HSE06": {"orbital_that_takes_the_carrier": "By Löwdin's projections at x = 0.4 and one k-point, which can make like atoms differ, it has 37% on C1 (mostly p), 30% on N1 (mostly p), 5% on Al3 (mostly p) and 5% on Al1 (mostly p), and 1% on the half of the atoms that is furthest from the defect.", "bonds_and_near_distances_that_change_most_Å_from_+2_to_+1": ["Al3–N1 2.114 → 2.669", "Al3–C1 2.487 → 1.960", "Al4–N1 2.306 → 1.906", "Al4–N2 2.315 → 2.625", "Al2–N1 2.117 → 1.907", "C1–N1 1.163 → 1.231"], "columns": "atom | place at x = 0, in Å from the defect's middle | move to x = 1, in Å | moments at x = 0 and 1, in μB | Bader charges likewise", "nearest_atoms": ["C1 | 0.00 0.00 0.00 | 0.40 -0.24 0.26 | 0.00 0.26 | 0.68 -0.10", "N1 | 0.00 -1.11 -0.36 | -0.42 0.36 -0.15 | 0.00 0.40 | -1.79 -1.73", "Al1 | 0.00 1.79 0.70 | 0.04 -0.15 -0.01 | 0.00 0.07 | 2.48 2.46", "Al2 | -1.81 -1.58 0.62 | 0.02 0.06 -0.06 | 0.00 0.02 | 2.47 2.48", "Al3 | 1.82 -1.58 0.62 | 0.03 0.08 0.07 | 0.00 0.07 | 2.47 2.46", "Al4 | 0.00 -0.52 -2.59 | -0.08 -0.01 0.22 | 0.00 0.03 | 2.48 2.49", "N2 | 0.00 -0.49 -4.90 | -0.01 0.00 -0.09 | 0.00 0.00 | -2.50 -2.49"]}, "curves_in_HSE06": {"columns": "x | Q in u½Å | the cell's energy in eV above its own minimum, of C_i(+2) | of C_i(+1). Brackets mark a point that the curve leaves out, as one charge's electrons are changing their state there or before it, and a dash one that wasn't obtained.", "points": ["-0.43 | -1.52 | 2.568 | (2.519)", "-0.31 | -1.10 | 1.388 | (1.730)", "-0.20 | -0.73 | 0.603 | 1.307", "-0.13 | -0.47 | 0.244 | 1.187", "0.00 | 0.00 | 0.000 | 1.294", "0.20 | 0.71 | 0.403 | 1.938", "0.40 | 1.43 | 0.967 | 2.279", "0.60 | 2.14 | 0.987 | 1.639", "0.80 | 2.85 | (0.779) | 0.531", "1.00 | 3.56 | (1.174) | 0.000", "1.11 | 3.95 | (1.784) | 0.168", "1.20 | 4.29 | (2.548) | 0.592", "1.32 | 4.69 | (3.659) | 1.379", "1.44 | 5.14 | (5.117) | 2.568"]}, "repeats": {"HSE06_in_72_sites_at_one_k_point": {"level_above_valence_band_eV": 1.99, "distance_u½Å": 3.31, "relaxation_energies_eV": [1.31, 1.49], "barriers_eV": {"electron": "not found, as the level stops moving"}}, "HSE06_in_320_sites_at_one_k_point": {"level_above_valence_band_eV": 2.11, "distance_u½Å": 3.69, "relaxation_energies_eV": [1.36, 1.52], "barriers_eV": {"electron": "not found, as the level stops moving", "hole": "0.5 to over 2.5, by where the extension begins"}}}, "host_crystal": {"primitive_cell_Å": ["3.1071 0.0000 0.0000", "-1.5536 2.6908 0.0000", "0.0000 0.0000 4.9789"], "supercell_matrix": [[-4, 0, 0], [1, -2, 2], [2, 5, 0]], "nearest_image_Å": 12.4, "means_over_directions_in_r²SCAN": {"optical_permittivity": 4.24, "static_permittivity": 8.23, "mean_longitudinal_optical_phonon_meV": 113}, "masses_of_one_band_and_valley_in_HSE06": {"electron": {"density_of_states": 0.3, "harmonic_mean": 0.3}, "hole": {"density_of_states": 1.6, "harmonic_mean": 0.64}}}, "notes_on_the_results": {"notes_with_values_in_HSE06_unless_they_name_another_method": ["This C_i(+2) lies 0.03 eV above the lowest that was found at that charge. The level between the two charges' lowest states is at 2.14 eV from the valence band's edge.", "When the lowest C_i(+2) was given an electron, it relaxed to a state 0.12 eV above the lowest C_i(+1).", "In HSE06, DD-r²SCAN, HISS and r²SCAN the level stops moving along the line before it reaches the conduction band. An excited state, which an extended curve may follow, or other motions could still take it there, so this doesn't show that electrons are captured slowly.", "In HSE06, DD-r²SCAN, HISS and r²SCAN the carrier changes its orbital on the defect between the minima. The curves keep to one orbital, so barriers beyond that change are less sure.", "In HSE06, DD-r²SCAN, HISS and r²SCAN a curve has a hump between the minima, so the straight line is a poor path, and its barriers, phonon energies and cross-sections may be far off."]}, "run_times": ["HSE06 relaxation and search for lower electronic states in our DFT code, 4 runs (161 atoms): 14 to 25 s each on one H200.", "HSE06 in our DFT code: both charges' relaxations, the points of both curves, and the searches for lower electronic states, 3 runs (73 to 321 atoms): 82 to 355 s each on one H200.", "HSE06 relaxation of the perfect supercell, and band edges in the primitive cell, in our DFT code, 3 runs (72 to 320 atoms): 11 to 24 s each on one H200.", "HSE06 electron–phonon couplings with the band edges in our DFT code, 2 runs (161 to 321 atoms): 69 to 158 s each on one H200.", "DD-r²SCAN in our DFT code: both charges' relaxations, the points of both curves, and the searches for lower electronic states (161 atoms): 185 s on one H200.", "DD-r²SCAN relaxation of the perfect supercell, and band edges in the primitive cell, in our DFT code (160 atoms): 17 s on one H200.", "HISS in our DFT code: both charges' relaxations, the points of both curves, and the searches for lower electronic states (161 atoms): 187 s on one H200.", "HISS relaxation of the perfect supercell, and band edges in the primitive cell, in our DFT code (160 atoms): 34 s on one H200.", "r²SCAN in our DFT code: both charges' relaxations, the points of both curves, and the searches for lower electronic states (161 atoms): 439 s on 32 vCPUs (AMD EPYC).", "r²SCAN relaxation of the perfect supercell, and band edges in the primitive cell, in our DFT code (160 atoms): 12 s on one H200.", "two points in the RPA on HSE06's orbitals in our DFT code, in the small cell, 2 runs (73 atoms): 84 to 123 s each on one H200."]}